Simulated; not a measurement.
{"formula": "Li2B6O9F2", "space_group": "Cc", "property": "point defect", "of": {"defect": "Mg on Li's site", "site": ["Li", "4a", 0.0807, 0.2545, 0.17]}, "method": {"name": "r²SCAN supercell at one k-point, searched from several starting structures in PBEsol, corrected for its size, and set against HSE06's band edges", "program": "VASP 6.6.1, with our DFT code for the band edges and the permittivity, and pydefect 0.10.1 for the correction"}, "notes": ["The remaining notes are on the crystal's structure and ground state.", "The gap in r²SCAN is typically 20 to 30% too narrow, by our tests."], "caution": "Some of these results are doubtful; see the notes after them.", "values": {"host_band_gap_eV": 8.12, "stable_charges": [1, -1, -3], "transition_levels": [{"charges": "+1/-1", "above_valence_band_eV": 5.72, "below_conduction_band_eV": 2.39}, {"charges": "-1/-3", "above_valence_band_eV": 7.28, "below_conduction_band_eV": 0.83}], "formation_energy_with_fermi_level_at_valence_band_top_eV": {"+1": -3.53, "0": 2.8, "-1": 7.92, "-2": 15.32, "-3": 22.48}, "formation_energy_with_fermi_level_in_mid_gap_eV": 0.52, "growth_for_these_energies": {"favours_the_defect": "most", "chemical_potentials_from_elements_at_0_K_eV": {"Mg": -2.97, "Li": -2.1}, "in_equilibrium_with": ["solid LiB₆O₉F from the Materials Project", "solid B₆O from the Materials Project", "solid MgF₂ from the Materials Project", "solid LiB₃O₅ from the Materials Project"]}, "capture_of_a_carrier": {"charge_before": -3, "captures": "hole", "zero_phonon_line_eV": 7.16, "relaxation_energy_eV": 2.6, "mean_phonon_energy_meV": 67, "huang_rhys_factor": null, "classical_barrier_to_nonradiative_capture_eV": 2.0, "emission_peak_if_radiative_eV": 4.56, "emission_width_at_300_K_eV": 1.06}}, "structure": {"cell": {"a": 4.817, "b": 16.19, "c": 10.027, "beta": 91.91}, "sites": [["Li", "4a", 0, 0.036, 0], ["Li", "4a", 0.0807, 0.2545, 0.17], ["B", "4a", -0.007, 0.0951, 0.707], ["B", "4a", 0.039, 0.3683, 0.6027], ["B", "4a", 0.2295, 0.2573, 0.4608], ["B", "4a", 0.245, 0.4663, 0.765], ["B", "4a", 0.3429, 0.1634, 0.8754], ["B", "4a", 0.4835, 0.148, 0.3419], ["O", "4a", 0.0235, 0.269, 0.3651], ["O", "4a", 0.1549, 0.4178, 0.868], ["O", "4a", 0.1813, 0.153, 0.7664], ["O", "4a", 0.192, 0.4442, 0.6355], ["O", "4a", 0.2514, 0.3057, 0.5701], ["O", "4a", 0.342, 0.1174, 0.9892], ["O", "4a", 0.3822, 0.1636, 0.2157], ["O", "4a", 0.3951, 0.4656, 0.3027], ["O", "4a", 0.4248, 0.1974, 0.4483], ["F", "4a", 0.1241, 0.054, 0.6004], ["F", "4a", 0.2654, 0.3597, 0.1516]], "relaxed_in": "r²SCAN", "starting_structure": "a calculated one from the Materials Project"}, "ground_state": {"method": "r²SCAN", "program": "our DFT code", "energy_above_hull_meV_per_atom": 0, "magnetic_order": "none"}, "notes_on_the_results": {"notes": ["Charges from +1 to −3 were calculated, in a supercell of 114 atoms whose images lie 10.9 Å apart. There, at one mean-value k-point, away from Γ, VASP relaxed 20 defect structures with PBEsol, and then, with r²SCAN, the best at each charge that the defect held. A relaxation stops, often at its first step in the second functional, once it is predicted to gain under 4 meV more in the first or 8 meV in the second, and that gain is counted. One that runs out of steps may have up to 50 meV left. The size correction (after Kumagai and Oba) uses a static permittivity of 4.5 to 4.9 by axis. Of two sites it is on the one that is lowest at a charge of +1, by 0.10 eV in PBEsol. Its other charges were started only there, and on another site its levels may differ.", "Aligned by the mean electrostatic potential, HSE06's valence-band top lies 0.85 eV below r²SCAN's, and its conduction-band bottom 0.34 eV above r²SCAN's, whose gap is 6.93 eV with the supercell's settings. Unless it is said below, a deep level stays put while those edges move, so its depth changes by that edge's shift.", "The level (+1/−1) takes more than one electron at once (negative U), and there the charge 0 lies 0.61 eV higher. The level (−1/−3) takes more than one electron at once (negative U), and there the charge −2 lies 0.13 eV higher.", "At a charge of +1, it has 1 F at 1.92 Å and 4 O at 2.03 to 2.26 Å, where Li had 1 F at 1.93 Å and 4 O at 2.00 to 2.45 Å. At a charge of −1, it has 1 F at 1.93 Å and 5 O at 1.95 to 2.44 Å, where Li had 1 F at 1.93 Å and 4 O at 2.00 to 2.45 Å, and lies 0.5 Å off the site, and 2 B atoms have moved 0.7 to 0.8 Å off their sites. At a charge of −3, it has 4 O at 1.98 to 2.05 Å and 1 F at 2.03 Å, where Li had 1 F at 1.93 Å and 4 O at 2.00 to 2.45 Å (of which 1 O is now 2.78 Å away), and lies 0.9 Å off the site, and 2 B atoms have moved 0.9 to 1.1 Å off their sites.", "At a charge of −3 the defect can capture a hole from the valence-band top, which frees 7.16 eV. The atoms then move, by 11.2 amu^½ Å in mass-weighted distance, and give 2.60 eV to phonons, so the emission peaks at 4.56 eV. Of that relaxation, 0.29 eV is the correction for the cell's size, mostly for the ions' polarisation beyond it. The motion and its forces are only those within the cell. By the forces that set off that motion, the phonons' mean energy is 67 meV, and so the Huang–Rhys factor is 39. That makes the band 0.98 eV wide at half its height in the cold, and 1.06 eV at 300 K. The two states' parabolas cross 2.0 eV up, which is the classical barrier to capture without light. Any error in HSE06's gap passes into these energies. This capture is at the level (−2/−3), 7.16 eV above the valence-band top and 0.96 eV below the conduction-band bottom. That isn't among the levels above, since the state at a charge of −2 misses being stable by 0.13 eV where it comes nearest. In that state, with one unpaired electron and 54% of the atoms' spin on two B, it has 1 F at 1.94 Å and 4 O at 1.95 to 2.12 Å, where Li had 1 F at 1.93 Å and 4 O at 2.00 to 2.45 Å (of which 1 O is now 2.63 Å away), and lies 0.7 Å off the site, and 2 B atoms have moved 0.7 to 0.8 Å off their sites. Stiff modes rule the phonons' mean energy, and far softer ones the atoms' motion, so that Huang–Rhys factor can't be trusted. The hole is taken from its band's edge, though by this method it first traps itself in this crystal, by 1.26 eV, which would lower the zero-phonon line by as much. In our tests in GaN, this method's emission peaks were 0.15 to 0.9 eV too low.", "At a charge of −3 at least one starting structure didn't settle, or rearranged the whole cell, and is left out.", "F₂ and O₂ are taken as no richer than at 1000 K and 1 bar, and all else is at 0 K. With the Fermi level less than 3.53 eV above the valence-band top, or less than 0.62 eV below the conduction-band bottom, its energy is below zero, so it would form until it had pushed the Fermi level back.", "The size correction reaches 2.5 eV, so the energy at a charge of −3 is less sure. By this method, the last electron at a charge of −3 is bound hardly more deeply, if at all, than one that traps itself in the perfect crystal, which gains perhaps 1.62 eV with its self-interaction avoided. So it may belong or pass to the host, and that charge may not be stable. This Mg has its usual valence at a charge of +1, so at −1 and −3 the last electrons may be trapped on the host's atoms beside it, or lie in its own 3s shell. Only the nearest neighbours are listed, so longer bonds may be left out. HSE06 often makes so wide a gap too narrow, by a few tenths of an eV or, in the widest, by over 2 eV, so levels may lie further from one edge or both than is given, and one just inside the true gap may be missed. The edges' error also passes into the formation energies of charged states, and of those with a shallow or localised carrier."], "on_the_method": {"known_error": "Twenty donors' levels were 0.15 eV from measured ones on average, but the seven deeper than 0.1 eV were 0.4 off and the worst 1.4; formation energies were 0.5 eV off for Schottky and Frenkel pairs, nearly all in halides, and a like calculation of neutral oxygen vacancies was 0.8 eV off."}}, "run_times": {"this_property": ["Our DFT code, r²SCAN single point (38 atoms, 30 k-points): 26 s on 4 vCPUs (Intel Xeon).", "Our DFT code, HSE06 single point with band energies (38 atoms, 20 k-points, bands at 1 k-point): 94 s on 16 vCPUs (AMD EPYC).", "Our DFT code, r²SCAN single point with band energies (38 atoms, 48 k-points, bands at 4 k-points): 9 s on 16 vCPUs (AMD EPYC).", "Our DFT code, r²SCAN DFPT Γ-point phonons, permittivity and Born charges with their ground state (38 atoms, 30 k-points, further k-points of its own for the field's response): 99 s on 16 vCPUs (AMD EPYC).", "pydefect, finite-size charge corrections, 23 runs: 2 to 4 s each on 4 vCPUs, summing to 59 s.", "Its runs, timed or not, include those on the perfect crystal, and any on an element, but not those behind its hull of competing phases."]}}